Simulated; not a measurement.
{"formula": "Sr5Ca6La", "space_group": "Immm", "property": "orbital make-up of the electronic states", "method": {"name": "r²SCAN, with Löwdin's projections of the states", "program": "our DFT code", "known_error": "In our tests on 61 crystals, our DFT code and VASP agreed within 0.05 eV on a centre and 1 point on a share nine times in ten, but another choice of orbitals often changes a share by 10 to 60% of itself, and typically moves a centre by 0.1 eV, or by 0.3 for an early metal's d and 0.7 for a metal's p."}, "notes": ["Our DFT code projects the states on free atoms' orbitals, made orthogonal by Löwdin's method, and our own script averages over energy, so counts and shares are approximate.", "A shell's centre is the mean energy of the middle 80% of its filled states, over all its element's atoms, and its marks are the means around their 10% and 90% points. Its count includes its share of the bonds, so a formally empty shell has one too.", "Energies are from the Fermi level, and states are counted down to −12 eV, or −17 for La 5d. A shell may have gaps between its marks, so its centre is a mean and needn't be a level. Weight in a distant band can pull a mark far out, and the centre too.", "Densities of states are of both spins, and are converged to about 5%, except beside narrow peaks and in dips. Those at the Fermi level are averaged over about 0.1 eV, so beside a steep edge they take in its tail.", "The rest of the states lies in shells that aren't named, such as most elements' outer s, or in no orbital, as between the atoms. Most metals' empty p shells aren't projected on, so their neighbours' counts and shares take in part of that weight.", "The empty d shells of Sr and Ca are projected on for the shares, and not for the counts.", "The d shells of Sr, Ca and La are wide enough to take in part of the neighbours' states, so their weight in the filled states and at the Fermi level can be too high.", "The f shell of La is empty in the free atom, so its count is mixed in from other states, and its weight in the filled states and at the Fermi level depends much on the projection.", "The remaining notes are on the crystal's structure and ground state.", "r²SCAN can give a metal moments that are too large, or that the real one lacks, and can choose the wrong order."], "caution": "The crystal's structure or ground state is in some doubt; see the notes after the results.", "values": {"filled_shells": {"La 5d": {"electrons_per_atom": 3.1, "centre_eV": -0.64, "lower_mark_eV": -1.4, "upper_mark_eV": -0.2}, "La 4f": {"electrons_per_atom": 0.028, "centre_eV": null}}, "states_at_the_fermi_level_per_eV_per_atom": 0.85, "mean_states_per_eV_per_atom_in_ranges_from_the_fermi_level": {"−1.5 to 0 eV": 0.9, "−0.3 to 0 eV": 1.14, "0 to 0.3 eV": 0.77, "0 to 1.5 eV": 1.69}, "shares_at_the_fermi_level_percent": {"Sr 4d": 40, "Ca 3d": 24, "La 5d": 11, "the rest": 25}, "states_at_the_fermi_level_per_eV_per_atom_of_its_element": {"Sr 4d": 0.81, "Ca 3d": 0.4, "La 5d": 1.14, "La 4f": 0.051}}, "structure": {"cell": {"a": 6.413, "b": 9.272, "c": 19.377}, "sites": [["Sr", "2a", 0, 0, 0], ["Sr", "4i", 0, 0, 0.3308], ["Sr", "4j", 0.5, 0, 0.1653], ["Ca", "4h", 0, 0.2316, 0.5], ["Ca", "8l", 0, 0.2617, 0.1613], ["La", "2d", 0.5, 0, 0.5]], "relaxed_in": "r²SCAN", "starting_structure": "a calculated one from the Alexandria database"}, "ground_state": {"method": "r²SCAN", "program": "our DFT code", "energy_above_hull_meV_per_atom": 43, "magnetic_order": "antiferromagnetic"}, "notes_on_the_results": {"notes": ["La 4f's centre comes out at −0.39 eV, with marks at −1.1 and −0.1, but it holds too few electrons for those to be given as values.", "Within 1.5 eV of the Fermi level the density of states, per eV and atom and averaged over about 0.1 eV, is highest (3.26) at the upper end of that range. Within 1.5 eV of the Fermi level it is lowest (0.64) at the lower end of that range.", "The remaining notes are on the crystal's structure and ground state.", "The crystal's relaxation moved far from the starting structure.", "In its magnetic order, a distortion strains the crystal by up to 0.8% and shifts atoms by up to 0.06 Å, which is averaged out in the structure that is given."]}, "run_times": {"this_property": ["Our DFT code, r²SCAN single point with density of states, 2 runs (24 atoms, 75 k-points, 384-point k-mesh for the density of states, spin-polarised): 6.2 to 7.8 min each on 16 vCPUs (AMD EPYC).", "Of these, the runs added for the analysis of the shells (methods run: r²SCAN) used 2.1 vCPU-hours.", "Of these, the runs added for the analysis of the Fermi level (methods run: r²SCAN) used 99 vCPU-minutes.", "A calculation may also rest on runs that weren't added for it."]}}